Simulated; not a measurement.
{"property": "XPS core-level shifts at a defect", "host": "cubic BN", "formula": "BN", "space_group": "F-43m", "defect": "O on a site of N next to Si on a site of B", "symbol": "O_N–Si_B(0)", "charge": 0, "series": ["Core-level shifts of O in cubic BN", "Core-level shifts of Si in cubic BN", "Core-level shifts of the host's atoms around a guest on a site of N next to Si on a site of B in cubic BN"], "method": "Every value is calculated by DFT, and not measured, in the plane-wave PAW program VASP 6.6.1. The cell has 216 sites, on a lattice from r²SCAN in our DFT code, with one mean-value k-point, a cutoff of 410 eV and the PAW files B_GW, N, O and Si_GW. The start is the lowest state of this charge in an earlier search of many sites, shapes and spins, in r²SCAN and HSE06. Its relaxation is in the meta-GGA r²SCAN, as a closed shell. That state's bonds, charges and core levels are used to choose at most three atoms, within 5.5 Å of the defect. On that structure, r²SCAN, the screened hybrid HSE06 and the GGA PBEsol give each one's binding energy as the difference of two total energies (ΔSCF), without and with a whole core hole. Its electron leaves the cell, the valence electrons relax, and the atoms and the other core electrons are held. The hole has no spin, and there is no spin–orbit coupling. Such an energy holds a constant of the PAW file, so only its shift is given, from a reference in the same supercell. Our own code aligns each cell with the perfect one by its far atoms' core levels, and takes out the potential of a charged defect's images, as Kumagai and Oba's point charges (Phys. Rev. B 89, 195205) in the crystal's calculated static permittivity. Bader charges are from critic2, with the smooth valence density summed in the whole density's basins, so they can differ from all-electron ones. The warm-ups start from neutral atoms' density, which in a charged cell draws a harmless warning from VASP's mixer (BRMIX).", "definitions": "A positive shift is to a higher binding energy. It's that between two peaks of one sample, with one Fermi level, in the limit of few defects. A defect that moves the Fermi level also moves all the peaks together, which isn't counted. A charged defect's own potential is counted, with no screening by free carriers or by a nearby defect of the other sign. The initial-state part is from the Kohn–Sham core level in the ground state, and the screening part is the rest, which is negative where the electrons screen the hole better than at the reference. The final state is the one that an SCF with a closed shell reached, and there are no satellites, widths or intensities. Few atoms lie beside a dilute defect, so a shift doesn't show that its peak could be seen. A small v is a vacancy.", "lab_check": "This method missed its lab check, whose mark was a mean miss of 25%. On 36 shifts of a host's atom with one or two known bonds changed, r²SCAN's mean miss was 0.63 eV, or 56% of the measured shifts' mean size (59% in HSE06 and 52% in PBEsol). Of the 34 that were measured at 0.3 eV or more, it gave 33 the right sign and 1 almost no shift, but it gave the smaller shift of Si–H in silicon the wrong sign. All are lines of O, C, Si, Ge or As, so no metal's line was checked, and none was measured at a lone defect in a bulk crystal. They are of the same bond at a surface, at an interface or in a film, where its strain, screening and charge differ. Our shift was too large in 13 of the 14 where our defect was charged (mostly O–H), and too small in 15 of the 22 where it was neutral. On 6 shifts between two forms of a guest, mostly in heavily doped or implanted samples, r²SCAN's mean miss was 2.55 eV (89%), with every sign right. Most of that miss is from two shifts in SiO₂ between forms of opposite charge, which it made about 2.5 times too large.", "known_error": "In our tests in r²SCAN, a cell about twice as large moved 35 shifts at 16 charged defects by a mean 0.02 eV (1.5% of their mean size) and at most 0.08, and 12 shifts at 6 neutral ones by a mean 0.04 eV (6%) and at most 0.15, at a deep defect in silicon. A cutoff of 600 eV with harder PAW files for the light elements moved 20 shifts by a mean 0.01 eV (0.7%). Like atoms' core levels in the perfect cells differ by up to 0.04 eV, and mostly by under 0.01, so a shift of under 0.1 eV means little. Searching 61 defects again, with three times the random moves, found a lower state at 7 of their 183 stable charges (4%).", "notes": ["In our tests on a few gas molecules, the frozen core of this PAW file for Si made Si 2p shifts about 10% larger than all-electron ΔSCF's in PySCF with bonds to F or Cl, and about 20% with bonds to O.", "In our test on one pair of gas molecules, the frozen core of this PAW file for B made the B 1s shift 7% larger than all-electron ΔSCF's in PySCF."], "lines": [{"line": "O 1s", "atom": "O1", "which": "the defect's own O", "neighbours_in_r²SCAN": "2 B at 1.44 Å and 1 Si at 1.68 Å", "Bader_charge_in_r²SCAN_e": -1.67, "against": "the line of O_N(+1) in the same crystal", "shift_eV": {"r²SCAN": -2.27, "HSE06": -2.38, "PBEsol": -2.3}, "agreement_between_methods": "The three methods agree on the sign. They span 0.11 eV, or 5% of their mean size.", "parts_in_r²SCAN_eV": {"initial_state": -2.87, "screening": 0.6}, "alignment_and_images_included_in_r²SCAN_eV": -0.43, "reference_sites_in_r²SCAN": [{"neighbours": "4 B at 1.65 Å", "Bader_charge_e": -1.56}]}, {"line": "Si 2p", "atom": "Si2", "which": "the defect's own Si", "neighbours_in_r²SCAN": "1 O at 1.68 Å, 3 N at 1.73 to 1.91 Å and 1 B at 2.05 Å", "Bader_charge_in_r²SCAN_e": 2.9, "against": "the line of Si_B(+1) in the same crystal", "shift_eV": {"r²SCAN": -1.74, "HSE06": -1.74, "PBEsol": -1.7}, "agreement_between_methods": "The three methods agree on the sign. They span 0.04 eV, or 2% of their mean size.", "parts_in_r²SCAN_eV": {"initial_state": -1.45, "screening": -0.29}, "alignment_and_images_included_in_r²SCAN_eV": -0.52, "reference_sites_in_r²SCAN": [{"neighbours": "4 N at 1.68 Å", "Bader_charge_e": 3.08}]}, {"line": "B 1s", "atom": "B8", "which": "the B whose bonds the defect changes most, or one of several such, which is on or near a site of its own, 2.1 Å from the nearest part of the defect", "neighbours_in_r²SCAN": "3 N at 1.53 to 1.75 Å and 1 Si at 2.05 Å", "Bader_charge_in_r²SCAN_e": 1.05, "against": "the line of B in the perfect crystal", "shift_eV": {"r²SCAN": -2.06, "HSE06": -2.03, "PBEsol": -1.87}, "agreement_between_methods": "The three methods agree on the sign. They span 0.19 eV, or 10% of their mean size.", "parts_in_r²SCAN_eV": {"initial_state": -1.47, "screening": -0.59}, "alignment_and_images_included_in_r²SCAN_eV": 0.09, "reference_sites_in_r²SCAN": [{"neighbours": "4 N at 1.56 Å", "Bader_charge_e": 2.19}]}], "structure_in_r²SCAN": {"shape": "One O lies 0.59 Å from a 4-fold site of N, with 2 B at 1.44 Å and 1 Si at 1.68 Å. One Si lies 0.40 Å from a 4-fold site of B, with 1 O at 1.68 Å, 3 N at 1.73 to 1.91 Å and 1 B at 2.05 Å. Those two atoms are 1.68 Å apart.", "largest_force_eV_per_Å": 0.03, "triplet_above_the_closed_shell_at_this_structure_and_k_point_eV": 3.51, "nearest_and_most_shifted_atoms": {"columns": "atom, x, y and z (Å from the defect's middle), Bader charge (e), and initial-state shift (eV; B 1s, N 1s, O 1s and Si 2p) from its own site in the perfect crystal, or for one of the defect's own atoms from its reference", "rows": ["O1 -0.263 -0.751 0.263 -1.67 -2.87", "Si2 0.263 0.751 -0.263 +2.90 -1.45", "B3 0.598 -1.272 1.288 +2.25 +0.55", "B4 -1.288 -1.272 -0.598 +2.25 +0.55", "N5 1.519 1.706 0.445 -2.26 -0.10", "N6 -0.445 1.706 -1.519 -2.26 -0.10", "N7 1.430 -0.208 -1.430 -2.21 -0.16", "B8 -1.178 1.011 1.178 +1.05 -1.47", "N9 -0.364 -2.074 -1.515 -2.20 -0.08", "N10 1.515 -2.074 0.365 -2.20 -0.08", "N11 -0.345 -2.043 2.187 -2.21 +0.01", "N12 -2.187 -2.043 0.345 -2.21 +0.01", "B13 0.564 2.599 1.322 +2.20 +0.07", "B14 -1.322 2.600 -0.564 +2.20 +0.07", "B15 0.564 -2.939 -0.564 +2.19 +0.15", "N16 1.417 -0.190 2.131 -2.17 +0.37", "N17 -2.130 -0.189 -1.417 -2.17 +0.37", "N18 -0.350 1.736 2.233 -2.24 -0.27", "B19 -1.262 2.575 3.101 +2.20 -0.29", "B20 -3.101 2.575 1.263 +2.20 -0.29"]}, "references": {"O_N(+1)": "One O lies on a 4-fold site of N, with 4 B at 1.65 Å.", "Si_B(+1)": "One Si lies on a 4-fold site of B, with 4 N at 1.68 Å."}, "primitive_cell_Å": ["1.8049 -1.8049 0.0000", "-1.8049 0.0000 -1.8049", "1.8049 1.8049 0.0000"], "supercell_matrix": [[-3, 0, 3], [-3, 0, -3], [-3, -6, -3]], "nearest_image_Å": 10.8}, "run_times": ["r²SCAN relaxation in VASP, with core levels and a triplet's single point, 3 runs (216 atoms): 316 to 456 s each on 16 vCPUs (AMD EPYC, Intel Xeon).", "r²SCAN relaxation of the perfect cell in VASP, with core levels (216 atoms): 154 s on 16 vCPUs (AMD EPYC).", "r²SCAN single point in VASP, and its Bader charges in critic2, 4 runs (216 atoms): 102 to 182 s each on 16 vCPUs (AMD EPYC, Intel Xeon).", "r²SCAN single points without a core hole and with each, in VASP, from a semilocal warm-up, 5 runs (216 atoms): 161 to 419 s each on 16 vCPUs (AMD EPYC, Intel Xeon).", "HSE06 single point without a core hole, in VASP, from a semilocal warm-up, 4 runs (216 atoms): 468 to 750 s each on 16 vCPUs (AMD EPYC, Intel Xeon).", "HSE06 single point with a core hole, in VASP, from a semilocal warm-up, 7 runs (216 atoms): 319 to 816 s each on 16 vCPUs (AMD EPYC, Intel Xeon).", "PBEsol single points without a core hole and with each, in VASP, from a semilocal warm-up, 5 runs (216 atoms): 101 to 242 s each on 16 vCPUs (AMD EPYC, Intel Xeon).", "PBEsol single point without a core hole, in VASP, from a semilocal warm-up (216 atoms): 150 s on 16 vCPUs (AMD EPYC)."]}